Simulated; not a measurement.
{"formula": "Mn2IrS4", "space_group": "P4_122", "property": "refractive index and optical absorption", "method": {"name": "r²SCAN by independent particles, moved to HSE06's gap, without excitons, local fields, phonons or spin–orbit coupling", "program": "dft", "known_error": "We have no test on magnets, and in our tests on 54 other crystals with direct gaps over 1.2 eV, it missed the refractive index measured below the gap by 3% on average."}, "notes": ["Spin–orbit coupling, which is left out, narrows the band gap by an estimated 0.09 eV, and may move the onsets by as much.", "HSE06 can hold up moments and open a false gap in a compound that is really a metal, as many with one d electron or a mixed valence are.", "The onsets share the error of HSE06's gap. In our tests on 44 magnetic insulators of 3d metals, HSE06 missed the measured gap, mostly an edge of absorption, by 0.7 eV on average, and was usually too wide.", "The remaining notes are on the crystal's structure and ground state.", "r²SCAN can choose the wrong magnetic order, or give one to a crystal that really has none."], "caution": "Some of these results are doubtful; see the notes after them.", "structure": {"cell": {"a": 7.18, "c": 9.991}, "sites": [["Mn", "4a", 0, 0.2452, 0], ["Mn", "4c", 0.2583, 0.2583, 0.375], ["Ir", "4b", 0.5, 0.2465, 0], ["S", "8d", 0.0168, 0.2587, 0.7582], ["S", "8d", 0.2589, 0.4725, 0.9867]], "relaxed_in": "r²SCAN", "starting_structure": "a calculated one from the Alexandria database"}, "values": {"refractive_index_at_long_wavelengths": 3.54, "electronic_permittivity": 12.5, "refractive_index_at_589_nm": 3.65, "refractive_index_at_589_nm_by_polarisation": {"across c": 3.58, "along c": 3.79}, "birefringence_at_long_wavelengths": 0.042, "birefringence_at_589_nm": 0.206, "abbe_number": null, "onset_of_direct_absorption_at_1_per_μm_eV": 0.91, "onset_above_band_gap_eV": 0.13, "onset_of_direct_absorption_at_10_per_μm_eV": 1.01, "direct_absorption_at_589_nm_per_μm": 24, "efficiency_of_an_ideal_solar_cell_0.5_μm_thick_by_direct_absorption_percent": 23.7}, "ground_state": {"method": "r²SCAN", "program": "dft", "energy_above_hull_meV_per_atom": 55, "magnetic_order": "antiferromagnetic", "kind_of_order_is_decided_in_this_method": false}, "notes_on_the_results": {"notes": ["Every transition is moved up by 0.52 eV, which makes the least direct gap 0.88 eV, as in HSE06. The band gap in HSE06 is 0.78 eV, and without phonons nothing is absorbed between the two.", "The transition across r²SCAN's least direct gap is forbidden or nearly so: its Kane energy 2|p|²/m is under 0.01 eV. The first transition at that point whose mean Kane energy is 1 eV or more lies 2.04 eV higher.", "The polarisations' onsets lie close together: their spread, from where one reaches 1 per μm to where all do, is 0.03 eV.", "Up to 8 eV, the mean ε₂, smoothed by 0.1 eV, has peaks of 8.9 at 1.1 eV and 9.1 at 3.8 eV.", "Light of 589 nm lies above the direct gap, so the index there is the real part of a complex one, which we haven't tested and which can change fast with the wavelength. The mean index doesn't rise from 656 nm to 486, where it is 3.57 and 3.43, so it has no Abbe number.", "Sunlight (AM1.5G) offers 55.8 mA/cm² above the band gap of 0.78 eV, of which a film 500 nm thick on a mirror, with no reflection at its front, absorbs 52.0 by direct transitions. With only the radiative loss of a perfect absorber with that gap, a film's efficiency would be 23.7%. That is as uncertain as the absorption near the edge.", "The shift exceeds the gap that it corrects, so the strength of the absorption near the edge is uncertain. Where that absorption is strong, the index is uncertain too, even at long wavelengths. In a magnet one shift for all transitions is crude, and those within an ion's own shell, which colour many such crystals, are missing. Its magnetic order, with its orbitals, has less symmetry than the given structure, and so adds to any difference between polarisations. Domains, or warmth, would average that part out. If p, d or f levels of Ir form a band edge, spin–orbit coupling mixes them, which can brighten a weak or forbidden transition, though not one that parity forbids.", "The remaining notes are on the crystal's structure and ground state.", "The magnetic order is undecided, since the lowest states are too close to rank with confidence.", "In its magnetic order, a distortion shifts atoms by up to 0.09 Å, which is averaged out in the structure that is given.", "The ground state's band edges weren't searched for again with spin–orbit coupling, so its gap with that may be too wide.", "Calculated moments can open a gap as narrow as this crystal's in one that is really a metal, as r²SCAN's do in TaSe₂, though a real gap may also be wider."]}, "run_times": {"this_property": ["HSE06 single point with band energies, 4 runs (56 atoms, 4 k-points, spin-polarised): from 2.0 min (bands at 4 k-points) to 2.5 min (bands at 7 k-points) on 32 vCPUs (AMD EPYC), summing to 8.9 min.", "PBEsol+U single point, 2 runs (56 atoms, 2 k-points, spin-polarised): 11 to 13 s each on 4 vCPUs (AMD EPYC).", "PBEsol+U search for the lowest filling of the orbitals (56 atoms, 2 k-points, spin-polarised, light settings): 21 s on 4 vCPUs (AMD EPYC).", "r²SCAN single point with independent-particle optics (56 atoms, 96 k-points, 48-point k-mesh for the optics, 605 bands, k·p interpolation between the k-points, spin-polarised): 8.5 min on 16 vCPUs (AMD EPYC).", "r²SCAN single point with independent-particle optics (56 atoms, 96 k-points, 1 k-point for the optics, 186 empty bands, spin-polarised): 17 min on 16 vCPUs (AMD EPYC).", "Together these used 12 vCPU-hours."]}}